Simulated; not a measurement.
{"material": "Fd-3m ZrW₂(100) on I4₁md TaAs(001)", "family": "joints between two conductors", "design": {"substrate": "TaAs", "film": "ZrW2", "fit": 1}, "method": "One abrupt interface between two stoichiometric slabs in vacuum, at 0 K, with the film strained to the substrate. Indices are on the axes of each space group's standard setting. Each crystal was relaxed beforehand in r²SCAN+rVV10 in VASP. The learned potential PET-MAD ranked its faces and endings, and with D3 chose the arrangement, and but for magnetic metals and some other magnets set the film's thinning and inner displacements and each slab's far face, which DFT holds as they are. On earlier builds of our DFT code (PAW, 480 eV, dipole correction), r²SCAN+rVV10 first relaxed up to 6 Å on each side of the interface, and the same atoms of each slab alone, for up to three pairs of endings. The reported pair is the one that then had the highest work of separation less the cost of its two cuts, which is the potential's less what the bare slabs gain in DFT. The (001) of TaAs is cut with its metal outermost. Wherever its bare slab's outer plane isn't yet wholly of As, the method starts that slab again with its outer bilayer slid and turned over, so that each Ta lies over an atom of As in the next bilayer, and each As over one of Ta. The film is then joined to the substrate again. PET-MAD, with D3, tries 48 placings of the two relaxed slabs as rigid bodies, and r²SCAN+rVV10 relaxes the best. That cell ends 0.15 J/m² below the first, so it's reported, and its positions from the learned potential are that placing's. In the reported joined cell, TaAs's outer plane is wholly of As. The other bare slab is the search's own, and may not be its lowest.", "check_against_measurements": {"summary": "The works were compared with published values for 30 pairs. The 6 pairs of solid elements, whose values rest on estimated surface energies, were 0.27 J/m² off (root mean square), but the 24 of a metal on a carbide, nitride or boride, mostly measured as liquid drops and then raised by 28% (the median by which the solid metals' calculated surface energies exceed their liquids' measured surface tensions), were 1.3 J/m² too high on average, and their differences hardly beat predicting none (1.15 against 1.26 J/m²). The work functions of 41 faces, nearly all of elements, were 0.31 eV off, and 0.11 eV too low on average. Works between other compounds, and the distance, are unchecked. About a fifth of the library was added after this comparison: most of its magnets, ordered alloys and semimetals, every crystal of over 24 atoms, and those with Pr, Nd or a noble gas.", "properties": {"work of separation": {"bar": "missed, with an error in a change of 1.18 J/m², against a bar of 0.45 and 1.44 for predicting no change", "least_change_taken_as_resolved": "1.45 J/m²"}, "contact potential": {"bar": "missed, with an error in a change of 0.41 eV, against a bar of 0.30 and 0.82 for predicting no change", "least_change_taken_as_resolved": "0.45 eV"}}}, "warnings": ["Nothing tests how far the two crystals would react in time, or whether this interface could be grown. Other faces, endings or oxygen contents can give very different values."], "caution": "Some of these results are doubtful; see the notes after them.", "substrate": {"formula": "TaAs", "space_group": "I4_1md", "lattice_lengths_A": [3.437, 3.437, 11.67], "face": "(001)", "cells_in_the_ending": 1, "outer_planes_before_relaxing": "Ta, As at 1.0 Å, Ta at 2.9 Å", "on_the_relaxed_bare_face": "each element's outermost atom lies at a depth of 0.0 Å for As and 1.1 Å for Ta", "bare_work_function_eV": 4.35}, "film": {"formula": "ZrW2", "space_group": "Fd-3m", "lattice_lengths_A": [7.607, 7.607, 7.607], "face": "(100)", "cells_in_the_ending": 1, "outer_planes_before_relaxing": "W₂, Zr at 1.0 Å, W₂ at 1.9 Å, Zr at 2.9 Å", "on_the_relaxed_bare_face": "each element's outermost atom lies at a depth of 0.0 Å for W and 0.8 Å for Zr", "note": "The lattice lengths are the unstrained crystal's, and the bare levels the strained film's.", "bare_work_function_eV": 4.15}, "fit": "2 cells of ZrW₂(100) on 5 of TaAs(001), with [010] along [2-10], in 59.1 Å² and 82 atoms; the film is strained by +1.1% and +1.1% in the plane and −0.9% along its normal", "values": {"work_of_separation_J_per_m2": 3.28, "shortest_distance_across_A": null, "contact_potential_eV": -0.2}, "standard_errors": {}, "definitions": {"work_of_separation_J_per_m2": "The energy to part the interface into two relaxed slabs, with the film still strained.", "shortest_distance_across_A": "The shortest distance between an atom of the substrate and one of the film.", "contact_potential_eV": "The film's work function less the substrate's, on the bare faces that join."}, "search": ["the learned potential PET-MAD, with D3's dispersion, relaxed 32 placings of 2 pairs of endings, and has a work of separation of 5.55 J/m² for the first joined cell, against its own bare slabs", "TaAs ends, before relaxing and in one cell of its face, in Ta, As at 1.0 Å, Ta at 2.9 Å", "ZrW₂ ends, before relaxing and in one cell of its face, in W₂, Zr at 1.0 Å, W₂ at 1.9 Å, Zr at 2.9 Å"], "other_endings": ["ranked 0.59 J/m² behind, before the first pair was started again, was the pair with ZrW₂ ending in Zr, W₂ at 1.0 Å, Zr at 1.9 Å, W₂ at 2.9 Å", "only the first pair of endings was started again, so the others' values aren't given"], "bonding": null, "structure": {"cell_A": [[3.437, 6.875, 0.0], [-6.875, 3.437, 0.0], [0.0, 0.0, 38.4]], "symbols": "As Ta As Ta As Ta As Ta As Ta As Ta As Ta As Ta As Ta As Ta As Ta As Ta As Ta As Ta As Ta As Ta As Ta As Ta As Ta As Ta Zr W W Zr W W Zr W W Zr W W Zr W W Zr W W Zr W W Zr W W Zr W W Zr W W Zr W W Zr W W Zr W W Zr W W", "substrate_atoms": 40, "positions_from_the_learned_potential_A": [[-3.43, 5.15, 7.47], [-1.71, 6.86, 8.42], [-3.43, 3.44, 10.43], [-1.72, 5.15, 11.41], [-1.71, 3.44, 13.32], [0.0, 5.15, 14.3], [-3.44, 5.15, 17.13], [1.72, 6.87, 16.03], [-3.43, 8.58, 7.47], [-5.15, 3.43, 8.42], [-3.43, 6.87, 10.43], [-1.72, 8.59, 11.41], [-1.71, 6.87, 13.32], [-3.43, 1.72, 14.3], [0.0, 5.15, 17.13], [-5.16, 3.43, 16.03], [0.0, 1.71, 7.47], [-5.15, 6.86, 8.42], [-3.43, 10.31, 10.43], [-5.15, 5.15, 11.41], [-5.15, 3.44, 13.32], [-3.43, 5.15, 14.3], [0.0, 8.59, 17.13], [-1.72, 6.87, 16.03], [0.0, 5.15, 7.47], [1.73, 6.86, 8.42], [0.0, 3.44, 10.43], [1.72, 5.15, 11.41], [-5.15, 6.87, 13.32], [-3.43, 8.59, 14.3], [0.0, 1.71, 17.13], [-5.16, 6.87, 16.03], [0.0, 8.58, 7.47], [-1.71, 3.43, 8.42], [0.0, 6.87, 10.43], [-1.72, 1.72, 11.41], [1.72, 6.87, 13.32], [0.0, 1.72, 14.3], [-3.44, 8.59, 17.13], [-1.72, 3.43, 16.03], [-5.14, 3.42, 30.93], [-4.7, 6.44, 30.16], [-0.43, 2.13, 30.16], [2.59, 6.0, 29.29], [-5.57, 4.71, 28.35], [0.44, 3.86, 28.35], [-3.42, 6.87, 27.42], [-3.0, 9.87, 26.47], [1.31, 5.58, 26.47], [0.88, 2.57, 25.53], [-3.85, 8.15, 24.58], [-2.99, 5.58, 24.58], [0.01, 5.15, 23.65], [-4.71, 6.44, 22.69], [-0.42, 2.14, 22.69], [-2.56, 4.29, 21.78], [-5.57, 4.72, 20.8], [0.45, 3.85, 20.8], [-3.42, 6.86, 19.87], [-3.09, 9.84, 19.11], [1.4, 5.61, 19.11], [0.01, 5.14, 30.93], [0.46, 8.15, 30.16], [-2.15, 7.29, 30.16], [-2.57, 4.29, 29.29], [-0.42, 6.43, 28.35], [-1.28, 9.01, 28.35], [-1.7, 1.71, 27.42], [-1.28, 4.71, 26.47], [-3.85, 3.86, 26.47], [-0.84, 7.72, 25.53], [-2.13, 3.0, 24.58], [2.16, 7.29, 24.58], [-5.14, 3.43, 23.65], [0.45, 8.15, 22.69], [-2.14, 7.29, 22.69], [2.59, 6.01, 21.78], [-0.42, 6.44, 20.8], [-1.27, 9.01, 20.8], [-1.7, 1.71, 19.87], [-1.38, 4.68, 19.11], [-3.75, 3.89, 19.11]], "relaxed_positions_A": [[-3.43, 5.15, 7.47], [-1.71, 6.86, 8.42], [-3.43, 3.44, 10.43], [-1.72, 5.15, 11.41], [-1.7, 3.43, 13.35], [0.0, 5.15, 14.22], [-3.44, 5.29, 17.05], [1.8, 6.96, 16.19], [-3.43, 8.58, 7.47], [-5.15, 3.43, 8.42], [-3.43, 6.87, 10.43], [-1.72, 8.59, 11.41], [-1.72, 6.88, 13.32], [-3.43, 1.74, 14.31], [0.0, 5.15, 16.82], [-5.15, 3.43, 16.17], [0.0, 1.71, 7.47], [-5.15, 6.86, 8.42], [-3.43, 10.31, 10.43], [-5.15, 5.15, 11.41], [-5.15, 3.44, 13.33], [-3.43, 5.14, 14.27], [-0.08, 8.47, 17.27], [-1.69, 6.91, 16.0], [0.0, 5.15, 7.47], [1.73, 6.86, 8.42], [0.0, 3.44, 10.43], [1.72, 5.15, 11.41], [-5.15, 6.87, 13.32], [-3.43, 8.6, 14.27], [0.08, 1.83, 17.27], [-5.18, 6.83, 16.0], [0.0, 8.58, 7.47], [-1.71, 3.43, 8.42], [0.0, 6.87, 10.43], [-1.72, 1.72, 11.41], [1.71, 6.88, 13.35], [0.0, 1.7, 14.31], [-3.43, 8.45, 17.05], [-1.8, 3.34, 16.19], [-5.15, 3.42, 30.75], [-4.71, 6.44, 29.97], [-0.44, 2.13, 29.98], [2.58, 6.01, 29.1], [-5.58, 4.72, 28.16], [0.43, 3.86, 28.16], [-3.43, 6.87, 27.23], [-3.01, 9.87, 26.28], [1.3, 5.58, 26.28], [0.87, 2.57, 25.34], [-3.86, 8.16, 24.4], [-3.0, 5.58, 24.4], [0.01, 5.15, 23.47], [-4.71, 6.44, 22.5], [-0.43, 2.16, 22.5], [-2.57, 4.29, 21.56], [-5.53, 4.74, 20.67], [0.43, 3.86, 20.62], [-3.43, 6.87, 19.54], [-3.05, 10.1, 18.82], [1.39, 5.5, 18.83], [0.0, 5.14, 30.75], [0.45, 8.16, 29.97], [-2.16, 7.29, 29.98], [-2.58, 4.29, 29.1], [-0.43, 6.44, 28.16], [-1.29, 9.02, 28.16], [-1.71, 1.71, 27.23], [-1.29, 4.72, 26.28], [-3.86, 3.86, 26.28], [-0.85, 7.73, 25.34], [-2.14, 3.0, 24.4], [2.15, 7.3, 24.4], [-5.15, 3.43, 23.48], [0.44, 8.14, 22.5], [-2.16, 7.3, 22.5], [2.58, 6.01, 21.56], [-0.42, 6.44, 20.62], [-1.33, 9.0, 20.67], [-1.71, 1.71, 19.56], [-1.38, 4.8, 18.83], [-3.81, 3.64, 18.82]], "largest_force_eV_per_A": 0.035}, "notes_on_the_results": {"warnings": ["TaAs has few states at its Fermi level, which its faces, strain or doping can therefore move, and it's calculated without spin–orbit coupling.", "The joined cell has rearranged, moving an atom of Ta in TaAs by 2.1 Å, and another search could end elsewhere.", "Alone, the slab of TaAs has rearranged, moving an atom of Ta by 2.1 Å, much as in the joined cell. Its bare levels are that slab's, and the work is measured against it.", "The new slab is one more start, and not a search of the face's reconstructions, and the second joined cell is one more placing. A lower joined cell would have a higher work, and could have another line-up and dipole. The comparison with measurements had each search's own bare slabs and joined cell, so it doesn't test a work that is found this way.", "The pairs of endings were ranked before this one was started again, and another could come first if it were too. The standard errors don't allow for that, or for a tie between endings.", "The two joined cells are within 0.15 J/m² of each other, so either may form."], "why_null": "Values of shortest_distance_across_A and bonding that aren't known to be sound are left out."}, "run_times": ["structure search with the learned potential PET-MAD and D3 (82 atoms): 188 s on 16 vCPUs (AMD EPYC).", "r²SCAN+rVV10 relaxation of a slab in our DFT code, 5 runs (40 to 82 atoms): 21 to 213 s each on 16 vCPUs (AMD EPYC, Intel Xeon).", "r²SCAN+rVV10 single point of a slab in our DFT code, 2 runs (82 atoms): 331 to 353 s each on 60 vCPUs (Intel Xeon).", "r²SCAN+rVV10 single point of a slab in our DFT code, 3 runs (40 to 42 atoms): 145 to 292 s each on 16 vCPUs (Intel Xeon).", "r²SCAN+rVV10 single point of a slab in our DFT code, 2 runs (82 atoms): 154 to 182 s each on 32 vCPUs (AMD EPYC).", "r²SCAN+rVV10 single point of a slab in our DFT code, 3 runs (40 to 42 atoms): 56 to 104 s each on 16 vCPUs (AMD EPYC, Intel Xeon).", "r²SCAN+rVV10 relaxation of a slab in our DFT code, 2 runs (40 to 82 atoms): 72 to 155 s each on 8 vCPUs (AMD EPYC).", "search of a film's placings with the learned potential PET-MAD and D3 (82 atoms): 76 s on 16 vCPUs (AMD EPYC)."]}